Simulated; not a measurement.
{"guest": "Hf", "face": "Mo(100)", "about": "Hf in place of Mo, from the face inwards. That bears on whether it gathers at the face of a growing film of Mo, or is buried in it.", "method": "Plane-wave PAW DFT in VASP 6.6.1, with its usual datasets at 450 eV. rev-vdW-DF2 made the structures, from the proposals of the learned potential PET-MAD. RPBE, BEEF-vdW and r²SCAN+rVV10 are single points on those, with all lengths scaled to each one's own lattice. The face is an ideal one, in a small cell with no other defect, and energies are electronic unless they say otherwise. The slab is Mo56, 9.3 Å thick with its lowest 16 atoms held, in a cell of 0.79 nm² by 22.9 Å. Its k-mesh is 3×3 for structures and 4×4 shifted for energies, which are extrapolated from a Gaussian smearing of 0.2 eV, and have a dipole correction. The slab's runs have no spin, and each state was tested for a magnet from one start in rev-vdW-DF2. Against rev-vdW-DF2's, lengths are +0.9% in RPBE, +0.6% in BEEF-vdW, +0.0% in r²SCAN+rVV10. The guest is counted from solid Hf, and the atom that it replaces from solid Mo.", "search": "One Mo atom was replaced in each of 4 of its planes. At each site, PET-MAD relaxed 32 starts up to 1.5 Å off the site, and DFT the lowest one or two that stayed within 2.4 Å of it and left the other atoms on theirs. Any structure in which whole planes of the film had slid was set aside, even if lower, since these values are for the unfaulted film. The guest may be lower between the atoms, on top of the face, or where a neighbour has filled the site, none of which is sought here, and nor is any barrier.", "known_errors": ["Our check against measurements, mostly quoted ones, had only lone atoms in pure metals, with no halogen and only two on a lattice site. It added the interstitials' zero-point energies. For the deepest H's energy against the enthalpy of solution in the bulk, in 14 cases (H), rev-vdW-DF2 was off by a mean 0.11 eV (24% of their mean size), and by 21% in the changes between them, which met our mark. The first figure is 42% in RPBE, 52% in BEEF-vdW and 23% in r²SCAN+rVV10. For the face's state against the deepest, beside the enthalpy of segregation, in 15 cases (C, S, Si and H), rev-vdW-DF2 was off by a mean 0.29 eV (23% of their mean size), and by 56% in the changes between them, which missed our mark. The first figure is 25% in RPBE, 25% in BEEF-vdW and 30% in r²SCAN+rVV10. Those on a lattice site were off by 0.70 eV (50%) and 0.75 eV (79%), against measurements that we had marked beforehand as weak.", "In random samples, the differences between a case's states and tops moved by a mean 0.01 eV (1% of their mean size) and at most 0.10 eV, in 174 cases, with two more k-points each way in rev-vdW-DF2. Lone atoms' formation energies then moved by a mean 0.01 eV (1% of their mean size) and at most 0.14 eV, in 171 cases. The Bader charges' grid wasn't tested.", "Our DFT code, a second code with its own datasets, differed on the energies between states and tops by a mean 0.02 eV (1% of their mean size) and at most 0.14 eV, in 122 cases, and in r²SCAN+rVV10 by a mean 0.02 eV (1% of their mean size) and at most 0.15 eV, in 122 cases. It didn't repeat the formation energies.", "On lattice sites, a larger slab moved those differences in rev-vdW-DF2 by a mean 0.11 eV (13% of their mean size) and at most 0.53 eV, in 18 cases, and the formation energies by a mean 0.09 eV (5% of their mean size) and at most 0.59 eV, in 20 cases.", "Between the atoms, a larger slab moved those differences in rev-vdW-DF2 by a mean 0.08 eV (4% of their mean size) and at most 0.37 eV, in 9 cases, and the formation energies by a mean 0.05 eV (4% of their mean size) and at most 0.20 eV, in 9 cases.", "With three times the starts, on the same potential, 1 of 119 states and 1 of 15 tops were new or over 0.05 eV lower."], "sites": [{"site_under_the_outermost_atoms_Å": 0.0, "the_guest_lies": "in the site", "formation_energy_eV": {"rev-vdW-DF2": -1.18, "RPBE": -1.05, "BEEF-vdW": -1.07, "r²SCAN+rVV10": -1.17, "range": "0.13 eV, 12% of their mean size", "signs": "agree"}, "energy_over_that_at_4.6_Å_eV": {"rev-vdW-DF2": -1.1, "RPBE": -1.05, "BEEF-vdW": -1.01, "r²SCAN+rVV10": -1.12, "range": "0.11 eV, 10% of their mean size", "signs": "agree"}, "in_rev-vdW-DF2": {"move_off_the_site_Å": 0.37, "height_over_the_clean_face's_outermost_atoms_Å": 0.3, "nearest_neighbours_Å": {"Mo": [2.83, 2.84, 2.84, 2.84, 3.04, 3.04, 3.28, 3.28, 3.3]}, "bader_charge_e": 0.85, "largest_move_of_a_film_atom_Å": 0.1, "it_and_its_neighbours_Å": "Hf 0.00 0.00 0.30; Mo -2.24 0.00 -1.44; Mo 0.00 -2.24 -1.44; Mo 0.00 2.24 -1.44; Mo 2.21 0.00 -1.49; Mo -2.09 2.18 -0.04; Mo -2.09 -2.18 -0.04; Mo 2.45 -2.16 0.00; Mo 2.45 2.16 0.00; Mo -0.01 0.00 -3.00"}}, {"site_under_the_outermost_atoms_Å": 1.4, "the_guest_lies": "in the site", "formation_energy_eV": {"rev-vdW-DF2": -0.17, "RPBE": -0.1, "BEEF-vdW": -0.16, "r²SCAN+rVV10": -0.11, "range": "0.07 eV, 52% of their mean size", "signs": "agree"}, "energy_over_that_at_4.6_Å_eV": {"rev-vdW-DF2": -0.09, "RPBE": -0.09, "BEEF-vdW": -0.1, "r²SCAN+rVV10": -0.06, "range": "0.04 eV, of values near zero", "signs": "agree"}, "in_rev-vdW-DF2": {"move_off_the_site_Å": 0.12, "height_over_the_clean_face's_outermost_atoms_Å": -1.32, "nearest_neighbours_Å": {"Mo": [2.74, 2.74, 2.82, 2.82, 2.84, 2.84, 2.9, 2.91, 3.12, 3.12, 3.13, 3.15, 3.26]}, "bader_charge_e": 0.99, "largest_move_of_a_film_atom_Å": 0.4, "it_and_its_neighbours_Å": "Hf 0.00 0.00 -1.32; Mo 2.39 -0.11 0.01; Mo 0.11 -2.39 0.01; Mo -2.24 -0.01 -3.04; Mo 0.01 2.23 -3.04; Mo 0.02 -2.24 -3.07; Mo 2.24 -0.02 -3.07; Mo 0.01 2.56 0.07; Mo -2.56 -0.02 0.07; Mo 2.24 2.17 -1.42; Mo -2.17 -2.24 -1.43; Mo -2.21 2.21 -1.44; Mo 2.23 -2.23 -1.39; Mo 0.01 -0.01 -4.58"}}, {"site_under_the_outermost_atoms_Å": 3.0, "the_guest_lies": "in the site", "formation_energy_eV": {"rev-vdW-DF2": -0.5, "RPBE": -0.4, "BEEF-vdW": -0.47, "r²SCAN+rVV10": -0.48, "range": "0.10 eV, 22% of their mean size", "signs": "agree"}, "energy_over_that_at_4.6_Å_eV": {"rev-vdW-DF2": -0.41, "RPBE": -0.4, "BEEF-vdW": -0.41, "r²SCAN+rVV10": -0.43, "range": "0.03 eV, 7% of their mean size", "signs": "agree"}, "in_rev-vdW-DF2": {"move_off_the_site_Å": 0.03, "height_over_the_clean_face's_outermost_atoms_Å": -3.0, "nearest_neighbours_Å": {"Mo": [2.77, 2.78, 2.78, 2.78, 2.78, 2.78, 2.79, 2.79, 3.04, 3.14, 3.14, 3.16, 3.16, 3.17]}, "bader_charge_e": 1.06, "largest_move_of_a_film_atom_Å": 0.07, "it_and_its_neighbours_Å": "Hf 0.00 0.00 -3.00; Mo -2.25 0.00 -1.39; Mo 2.26 0.00 -4.62; Mo -0.02 2.26 -1.38; Mo -0.02 -2.26 -1.38; Mo -0.01 -2.27 -4.61; Mo -0.01 2.27 -4.61; Mo 2.27 0.00 -1.39; Mo -2.27 0.00 -4.62; Mo 0.20 0.00 0.03; Mo 2.22 -2.23 -3.02; Mo 2.22 2.23 -3.02; Mo -2.24 2.23 -3.02; Mo -2.24 -2.23 -3.02; Mo -0.01 0.00 -6.17"}}, {"site_under_the_outermost_atoms_Å": 4.6, "the_guest_lies": "in the site", "formation_energy_eV": {"rev-vdW-DF2": -0.09, "RPBE": 0.0, "BEEF-vdW": -0.06, "r²SCAN+rVV10": -0.05, "range": "0.09 eV, of values near zero", "signs": "too near zero to tell"}, "in_rev-vdW-DF2": {"move_off_the_site_Å": 0.02, "height_over_the_clean_face's_outermost_atoms_Å": -4.58, "nearest_neighbours_Å": {"Mo": [2.76, 2.77, 2.77, 2.77, 2.78, 2.78, 2.78, 2.78, 3.16, 3.16, 3.16, 3.16, 3.16, 3.17]}, "bader_charge_e": 1.01, "largest_move_of_a_film_atom_Å": 0.06, "it_and_its_neighbours_Å": "Hf 0.00 0.00 -4.58; Mo -2.26 0.00 -2.99; Mo 0.00 2.27 -2.99; Mo 0.00 -2.27 -2.99; Mo 2.27 0.00 -2.99; Mo -2.26 0.00 -6.19; Mo 2.26 0.00 -6.19; Mo 0.00 2.26 -6.19; Mo 0.00 -2.26 -6.19; Mo 0.00 0.00 -7.73; Mo 2.23 -2.23 -4.58; Mo 2.23 2.23 -4.58; Mo -2.24 -2.23 -4.58; Mo -2.24 2.23 -4.58; Mo 0.03 0.00 -1.41"}}], "doubts": ["Some of these results are doubtful; see the notes after them."], "notes_on_the_results": {"doubts": ["The state at 1.4 Å may be a magnet, as its test with spin gave no usable energy."]}, "run_times": ["rev-vdW-DF2 single points on a crystal at several volumes in VASP, 2 runs (1 to 2 atoms): 280 to 353 s each on 16 vCPUs (AMD EPYC, Intel Xeon).", "RPBE single points on a crystal at several volumes in VASP, 2 runs (1 to 2 atoms): 25 to 37 s each on 16 vCPUs (AMD EPYC).", "BEEF-vdW single points on a crystal at several volumes in VASP, 2 runs (1 to 2 atoms): 420 to 448 s each on 16 vCPUs (AMD EPYC).", "r²SCAN+rVV10 single points on a crystal at several volumes in VASP, 2 runs (1 to 2 atoms): 94 to 334 s each on 16 vCPUs (AMD EPYC, Intel Xeon).", "a search with the learned potential PET-MAD, 5 runs (56 atoms): 41 to 75 s each on 16 vCPUs (AMD EPYC, Intel Xeon).", "rev-vdW-DF2 relaxation of a slab in VASP, with the learned potential PET-MAD choosing the steps, 6 runs (56 atoms): 1,403 to 3,651 s each on 16 vCPUs (AMD EPYC, Intel Xeon).", "rev-vdW-DF2 single point on a slab in VASP, with Bader's charges by critic2, 5 runs (56 atoms): 607 to 1,481 s each on 16 vCPUs (AMD EPYC, Intel Xeon).", "RPBE, BEEF-vdW and r²SCAN+rVV10 single points on a slab in VASP, 5 runs (56 atoms): 3,835 to 5,092 s each on 16 vCPUs (AMD EPYC, Intel Xeon).", "rev-vdW-DF2 test for spin in VASP, 5 runs (56 atoms): 2,188 to 13,298 s each on 16 vCPUs (AMD EPYC, Intel Xeon)."]}